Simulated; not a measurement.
{"formula": "Ba3In2O6", "space_group": "I4/mmm", "property": "surface energy and band edges", "of": {"face": "(1 0 1)", "termination": "InO, with O at 0.43 Å beneath it as cut"}, "method": {"name": "r²SCAN on a slab, with HSE06 for the band edges that are marked so", "program": "dft", "known_error": "In our tests on ten faces, ionisation energies were on average 0.4 eV off in HSE06 and 0.8 in r²SCAN, and up to 1.1 and 1.7 too low (MgO), and seven faces' affinities 0.3 and 0.4 eV off on average, and up to 0.9 and 1.2; the surface energy is untested."}, "notes": ["The cut breaks 17.3 Ba–O (2.78 to 3.00 Å) and 4.3 In–O (2.14 Å) bonds per nm², for the two new faces together.", "The slab is bare and stoichiometric. A learned potential (PET-OMat) chose its cut and starting positions, from which r²SCAN relaxed it, with its middle held. A reconstruction may have been missed.", "The remaining notes are on the crystal's structure and ground state.", "The gap of an oxide of Zn, Cd, In or tetravalent Sn in r²SCAN is often half the real one."], "values": {"surface_energy_J_per_m2": 0.77, "ionisation_energy_eV": 4.44, "electron_affinity_eV": 3.08, "ionisation_energy_hse06_eV": 4.89, "electron_affinity_hse06_eV": 2.79, "gap_at_face_eV": 1.36, "tensile_surface_stress_averaged_over_directions_N_per_m": 1.5, "outer_atoms_move_out_from_slab_middle_A": {"In": -0.16, "O": 0.04}}, "structure": {"cell": {"a": 4.203, "c": 21.652}, "sites": [["Ba", "2a", 0, 0, 0], ["Ba", "4e", 0, 0, 0.1831], ["In", "4e", 0, 0, 0.3977], ["O", "4e", 0, 0, 0.3016], ["O", "8g", 0, 0.5, 0.084]], "relaxed_in": "r²SCAN", "starting_structure": "a measured one from the Crystallography Open Database", "slab": {"atoms": 55, "thickness_A": 20.6, "surface_cell": {"a": 4.2, "b": 11.23, "gamma": 100.8}}}, "ground_state": {"method": "r²SCAN", "program": "dft", "energy_above_hull_meV_per_atom": 0, "magnetic_order": "none"}, "run_times": {"this_property": ["The learned potential PET-OMat, screening and relaxations of candidate slabs, 3 runs (at most 128 atoms): from 42 s (1 face) to 3.3 min (13 faces) on 16 vCPUs (Intel Xeon), summing to 5.0 min.", "r²SCAN relaxation in a fixed cell, 2 runs (16 k-points, cell with vacuum): 18 s (11 atoms, 3 steps) and 34 s (22 atoms, 2 steps) on 4 vCPUs (Intel Xeon).", "r²SCAN relaxation in a fixed cell, 6 runs (cell with vacuum): from 90 s (55 atoms, 8 k-points, 5 steps) to 21 min (55 atoms, 12 k-points, 11 steps) on 16 vCPUs, summing to 33 min.", "r²SCAN single point, 9 runs: from 5 s (11 atoms, 9 k-points, cell with vacuum) to 1.7 min (33 atoms, 8 k-points, cell with vacuum) on 4 vCPUs (Intel Xeon), summing to 5.3 min.", "r²SCAN single point, 9 runs: from 22 s (33 atoms, 21 k-points, cell with vacuum) to 12 min (55 atoms, 65 k-points, cell with vacuum) on 16 vCPUs, summing to 20 min.", "r²SCAN single point with band energies, 4 runs (cell with vacuum): from 7 s (22 atoms, 25 k-points, bands at 23 k-points) to 8.1 min (55 atoms, 21 k-points, bands at 26 k-points) on 16 vCPUs, summing to 12 min.", "r²SCAN single point with band energies, 2 runs (11 atoms, bands at 1 k-point): 5 s (49 k-points) and 8 s (147 k-points) on 4 vCPUs (Intel Xeon).", "HSE06 single point with band energies (11 atoms, 147 k-points, bands at 2 k-points): 93 s on 16 vCPUs (Intel Xeon).", "HSE06 single point, 3 runs (cell with vacuum): from 34 s (11 atoms, 9 k-points) to 28 min (33 atoms, 8 k-points) on 16 vCPUs, summing to 47 min.", "Together these used 32 vCPU-hours.", "These runs were for 4 cuts of its faces together."]}}